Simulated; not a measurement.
{"formula": "CuNb2O6", "space_group": "C2/m", "property": "band gap", "method": {"name": "HSE06, without phonons or spin–orbit coupling", "program": "dft", "known_error": "In our tests on nine magnetic oxides of copper, HSE06's gap was always wider than the measured one, by 1.4 eV on average."}, "notes": ["Whether the gap is direct is judged in the zone of the magnetic cell, which is twice as large as the crystal's primitive cell and folds its bands.", "Excitations within a partly filled d shell can absorb light far below this gap.", "The remaining notes are on the crystal's structure and ground state.", "r²SCAN can choose the wrong magnetic order, or give one to a crystal that really has none."], "caution": "The crystal's structure or ground state is in some doubt; see the notes after the results.", "structure": {"cell": {"a": 9.784, "b": 3.781, "c": 6.401, "beta": 113.32}, "sites": [["Cu", "2a", 0, 0, 0], ["Nb", "4i", 0.1846, 0, 0.6535], ["O", "4i", 0.0129, 0, 0.7147], ["O", "4i", 0.3044, 0, 0.4291], ["O", "4i", 0.3456, 0, 0.9144]], "relaxed_in": "r²SCAN", "starting_structure": "a calculated one from the Open Quantum Materials Database"}, "values": {"band_gap_eV": 3.56, "gap_type": "indirect", "least_direct_gap_eV": 3.83, "sizes_of_the_largest_moments_within_atomic_spheres_μB": {"Cu": 0.76}}, "measured": ["Measured on CuNb2O6 (phase not stated): band gap 1.9 eV (powder, p-type, solution combustion synthesis, calcined at 600 C).", "Measured on CuNb2O6 (phase not stated): band gap 1.9 eV."], "ground_state": {"method": "r²SCAN", "program": "dft", "energy_above_hull_meV_per_atom": 53, "band_gap_eV": 1.15, "magnetic_order": "antiferromagnetic"}, "notes_on_the_results": {"notes": ["The remaining notes are on the crystal's structure and ground state.", "Another structure of this formula, a measured one (COD 1006090) in space group P2_1/c, lies 50 meV per atom below the crystal."]}, "run_times": {"this_property": ["HSE06 single point with band energies (18 atoms, 54 k-points, bands at 4 k-points, spin-polarised): 61 s on 16 vCPUs (AMD EPYC)."]}}